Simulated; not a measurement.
{"formula": "C5H12CuIN2S", "space_group": "P-1", "property": "spin–orbit splittings at the band edges", "method": {"name": "r²SCAN with spin–orbit coupling", "program": "dft", "known_error": "In our tests on 11 semiconductors with no atom heavier than tellurium, r²SCAN's split-off energies were typically 5% under the measured ones (in Carrier and Wei, arXiv:cond-mat/0403409), while its gaps are usually too narrow, and its spin splittings have had only one test against measurement (Sakano et al., arXiv:1205.3005)."}, "notes": ["The bands, and so the gap, were made self-consistent with spin–orbit coupling, with no atom moved.", "The crystal has an inversion, which with time reversal keeps every level twofold, so no band's spins are split.", "Coordinates of k are in the reciprocal axes of the conventional cell.", "The remaining notes are on the crystal's structure and ground state.", "r²SCAN binds monovalent Cu in halides too weakly against divalent Cu and the metal, by 0.3 to 0.5 eV for each Cu atom in our tests against measurement. So it makes the real CuCl, CuBr and CuI unstable, and halides with less Cu too stable.", "r²SCAN+rVV10 puts Cu's and Ag's filled d levels too high, so such a compound's gap is typically 0.6 to 1.1 eV too narrow, and can close."], "structure": {"cell": {"a": 5.83, "b": 7.523, "c": 11.265, "alpha": 103.65, "beta": 94.93, "gamma": 89.76}, "sites": [["N", "2i", 0.0206, 0.3124, 0.1802], ["N", "2i", 0.1046, 0.2019, 0.5711], ["H", "2i", 0.0109, 0.969, 0.8256], ["H", "2i", 0.029, 0.4075, 0.8147], ["H", "2i", 0.0589, 0.2531, -0.0095], ["H", "2i", 0.0612, 0.3789, 0.3736], ["H", "2i", 0.2312, 0.8299, 0.7531], ["H", "2i", 0.231, 0.88, 0.9164], ["H", "2i", 0.2406, 0.5105, 0.7468], ["H", "2i", 0.241, 0.5622, 0.9103], ["H", "2i", 0.272, 0.4065, 0.0848], ["H", "2i", 0.2804, 0.1671, 0.0811], ["H", "2i", 0.2793, 0.4701, 0.3017], ["H", "2i", 0.2734, 0.2305, 0.3], ["Cu", "2i", 0.4057, 0.1073, 0.5977], ["C", "2i", 0.088, 0.7919, 0.467], ["C", "2i", 0.1243, 0.8547, 0.8297], ["C", "2i", 0.1343, 0.5299, 0.8235], ["C", "2i", 0.1696, 0.2825, 0.076], ["C", "2i", 0.1705, 0.3512, 0.298], ["S", "2i", 0.3566, 0.7818, 0.5235], ["I", "2i", 0.4166, 0.8146, 0.1743]], "relaxed_in": "r²SCAN+rVV10", "starting_structure": "a measured one from the Crystallography Open Database"}, "values": {"r²SCAN_gap_without_the_coupling_eV": 3.18, "r²SCAN_gap_with_the_coupling_eV": 3.16, "valence_top_at": "zone-boundary point k = (0.5, 0, 0)", "conduction_bottom_at": "Γ", "valence_spin_splitting_meV": 0, "valence_spin_splitting_coefficient_α_eV_Å": 0, "conduction_spin_splitting_meV": 0, "conduction_spin_splitting_coefficient_α_eV_Å": 0}, "ground_state": {"method": "r²SCAN+rVV10", "program": "dft", "energy_above_hull_meV_per_atom": 159, "magnetic_order": "none"}, "notes_on_the_results": {"notes": ["Without the coupling, neither edge is a threefold level that lies clear of the other bands, so no split-off energy is given.", "The remaining notes are on the crystal's structure and ground state.", "Its volume ends 7% smaller than in the measured structure from which it began. The calculation leaves out thermal and zero-point expansion."]}, "run_times": {"this_property": ["r²SCAN single point, 2 runs (44 atoms): 5 s (24 k-points) and 19 s (90 k-points) on 16 vCPUs (AMD EPYC).", "r²SCAN single point with band energies, 2 runs (44 atoms, 24 k-points): 9 s (bands at 36 k-points) and 18 s (bands at 110 k-points) on 16 vCPUs (AMD EPYC).", "r²SCAN+SOC single point with band energies (44 atoms, 24 k-points, with a search for the band edges): 19 min on 16 vCPUs (AMD EPYC).", "Together these used 5.2 vCPU-hours."]}}